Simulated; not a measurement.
{"formula": "In2Sn2Se5", "space_group": "C2/m", "property": "orbital make-up of the electronic states", "method": {"name": "r²SCAN+rVV10, with Löwdin's projections of the states", "program": "our DFT code", "known_error": "In our tests on 61 crystals, our DFT code and VASP agreed within 0.05 eV on a centre and 1 point on a share nine times in ten, but another choice of orbitals often changes a share by 10 to 60% of itself, and typically moves a centre by 0.1 eV, or by 0.3 for an early metal's d and 0.7 for a metal's p."}, "notes": ["Our DFT code projects the states on free atoms' orbitals, made orthogonal by Löwdin's method, and our own script averages over energy, so counts and shares are approximate.", "A shell's centre is the mean energy of the middle 80% of its filled states, over all its element's atoms, and its marks are the means around their 10% and 90% points. Its count includes its share of the bonds, so a formally empty shell has one too.", "Energies are from the valence-band top, and states are counted down to −17 eV. A shell may have gaps between its marks, so its centre is a mean and needn't be a level. Weight in a distant band can pull a mark far out, and the centre too.", "The shares of the highest filled and the lowest empty state are means over any states that are degenerate with them. Those within 0.3 eV can differ, since a flatter band nearby can outweigh that state.", "The rest of the states lies in shells that aren't named, such as most elements' outer s, or in no orbital, as between the atoms.", "These states are calculated without spin–orbit coupling, which would split In 5p, Se 4p and Sn 5p."], "caution": "The crystal's structure or ground state is in some doubt; see the notes after the results.", "structure": {"cell": {"a": 14.413, "b": 4.159, "c": 10.841, "beta": 122.74}, "sites": [["In", "4i", 0.2185, 0, 0.6082], ["Sn", "4i", 0.4076, 0, 0.0835], ["Se", "2a", 0, 0, 0], ["Se", "4i", 0.1993, 0, 0.8248], ["Se", "4i", 0.3865, 0, 0.5702]], "relaxed_in": "r²SCAN+rVV10", "starting_structure": "a calculated one from the Alexandria database"}, "values": {"filled_shells": {"In 5s": {"electrons_per_atom": 1.0, "centre_eV": -7.04, "lower_mark_eV": -13.1, "upper_mark_eV": -4.5}, "In 5p": {"electrons_per_atom": 1.5, "centre_eV": null, "lower_mark_eV": null, "upper_mark_eV": -2.6}, "Sn 5s": {"electrons_per_atom": 1.9, "centre_eV": -6.04, "lower_mark_eV": -9.2, "upper_mark_eV": -0.8}, "Sn 5p": {"electrons_per_atom": 1.7, "centre_eV": null, "lower_mark_eV": null, "upper_mark_eV": -1.6}, "Se 4p": {"electrons_per_atom": 4.5, "centre_eV": -3.42, "lower_mark_eV": -6.5, "upper_mark_eV": -1.5}}, "shares_within_0.3_eV_of_the_valence_band_top_percent": {"Se 4p": 58, "Sn 5s": 24, "Sn 5p": 9, "In 5p": 3, "In 5s": 2, "the rest": 4}, "shares_within_0.3_eV_of_the_conduction_band_bottom_percent": {"In 5s": 29, "Se 4p": 27, "Sn 5p": 24, "In 5p": 5, "Sn 5s": 1, "the rest": 13}, "shares_of_the_highest_filled_state_percent": {"Se 4p": 59, "Sn 5s": 26, "Sn 5p": 8, "In 5p": 2, "the rest": 4}, "shares_of_the_lowest_empty_state_percent": {"Sn 5p": 35, "In 5s": 24, "Se 4p": 19, "In 5p": 6, "the rest": 16}}, "ground_state": {"method": "r²SCAN+rVV10", "program": "our DFT code", "energy_above_hull_meV_per_atom": 116, "magnetic_order": "none"}, "notes_on_the_results": {"notes": ["Part of In 5p lies far down, among the s bands, which pull its lower mark down to −14.0 eV, and can pull its centre too, which comes out at −6.41 eV, so neither is given as a value.", "Part of Sn 5p lies far down, among the s bands, which pull its lower mark down to −12.8 eV, and can pull its centre too, which comes out at −4.53 eV, so neither is given as a value.", "The remaining notes are on the crystal's structure and ground state.", "In r²SCAN+rVV10, a gap as narrow as this crystal's is often half the real one, or less."]}, "run_times": {"this_property": ["Our DFT code, r²SCAN+rVV10 single point with density of states (9 atoms, 8×8×8 k-mesh, 14×14×14 k-mesh for the density of states): 58 s on 16 vCPUs (AMD EPYC)."]}}